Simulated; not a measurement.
{"material": "amorphous Al₇₁B₂₀Si₉ oxide", "family": "silicate glasses and oxynitrides", "design": {"base": "Al", "second": "B", "second_percent": 20, "third": "Si", "third_percent": 9, "fourth": null, "fourth_percent": 0, "nitrogen": 0}, "nominal_atomic_percent": {"Al": 27.9, "B": 7.86, "O": 60.71, "Si": 3.54}, "method": "The learned potential PET-MAD-S 1.6 cooled 6 melts of about 100 atoms (starting temperature 3300 to 3900 K) at 91 to 110 K/ps, with its pressure corrected to DFT's, to 45% of their starting temperature, and then to 300 K in a few ps. r²SCAN+rVV10 then relaxed each glass's atoms and volume at 0 K. Springs kept the hot anions from pairing. So fast a quench leaves more disorder than a real glass has, and the composition may really crystallise or unmix. VASP then calculated the cells in r²SCAN+rVV10 at one k-point, without spin. A cell counts as relaxed if no force is over 0.15 eV/Å. A learned potential proposes how the ions follow a strain or a field, and directions in which it slides are pinned. That can leave one cell's modulus a fifth too high. The moduli are Voigt's averages, an upper bound. Neighbours are counted within 1.32 times the cation's usual distance to its three nearest anions, and their means are over the cations. The mean bond length averages each kind of bond's median. The formation energy is from the elements' crystals and molecules, whose runs had their own cutoff and k-meshes, with no correction. The electrons' responses are plain r²SCAN's. The spectrum is of independent electrons on a finer mesh, with the empty bands raised by HSE06's shift. Tauc's line is fitted where α is 30,000 to 200,000 per cm, and no gap is given where it ends well below the cells' lowest transitions. The index is at 633 nm, from ε∞ in a finite field, with that spectrum's dispersion.", "check_against_measurements": {"summary": "Against measurements on dense films and bulk glasses of oxides and oxynitrides, this method's mean error, and its root-mean-square error in a change, were: density 1% low and 5% (45 cases); Young's modulus 18% low and 21% (29 cases); index 1% high and 3% (34 cases); dielectric constant κ 3% low and 37% (76 cases); Tauc gap 13% low and 23% (31 cases, and 1 with no value). Over amorphous materials of all sorts, they were 1% high and 2% for 50 bond lengths, and 1% high and 13% for 53 coordination numbers. No formation energy or thermal conductivity was compared.", "properties": {"density": {"bar": "met", "least_change_taken_as_resolved": "12%"}, "Young's modulus": {"bar": "missed, with an error in a change of 21% (23% among films), against a bar of 11% and 64% for predicting no change", "least_change_taken_as_resolved": "26%"}, "refractive index": {"bar": "missed, with an error in a change of 4.1% among films, against a bar of 3.5% and 19% for predicting no change", "least_change_taken_as_resolved": "7%"}, "dielectric constant κ": {"bar": "missed, with an error in a change of 37% (45% among films), against a bar of 15% and 90% for predicting no change", "least_change_taken_as_resolved": "45%"}, "Tauc gap": {"bar": "missed, with an error in a change of 23%, against a bar of 9% and 39% for predicting no change", "least_change_taken_as_resolved": "26%"}, "mean bond length": {"bar": "missed, with an error in a change of 2.7% among films, against a bar of 2% and 22% for predicting no change", "least_change_taken_as_resolved": "4%"}, "mean coordination number": {"bar": "missed, with an error in a change of 13% (15% among films), against a bar of 10% and 69% for predicting no change", "least_change_taken_as_resolved": "17%"}}}, "density_g_per_cm3": {"mean": 2.862, "standard_error": 0.029, "cells": 6}, "youngs_modulus_gpa": {"mean": 125.086, "standard_error": 7.289, "cells": 6}, "refractive_index": {"mean": 1.615, "standard_error": 0.007, "cells": 4}, "static_dielectric_constant": {"mean": 6.944, "standard_error": 0.176, "cells": 4}, "tauc_gap_ev": {"mean": 6.094, "standard_error": 0.085, "cells": 4}, "mean_coordination": {"mean": 4.236, "standard_error": 0.013, "cells": 6}, "mean_bond_length_angstrom": {"mean": 1.729, "standard_error": 0.003, "cells": 6}, "formation_energy_ev_per_atom": {"mean": -3.045, "standard_error": 0.004, "cells": 6}, "reuss_lower_bound_on_youngs_modulus_gpa": 111.654, "neighbours": {"Al": {"O": {"number": 4.554, "median_distance_angstrom": 1.807}}, "B": {"O": {"number": 3.208, "median_distance_angstrom": 1.393}}, "O": {"Al": {"number": 2.09, "median_distance_angstrom": 1.807}, "B": {"number": 0.421, "median_distance_angstrom": 1.393}, "Si": {"number": 0.232, "median_distance_angstrom": 1.631}}, "Si": {"O": {"number": 4.048, "median_distance_angstrom": 1.631}}}, "spectrum": {"note": "Near and below the gap it includes the defect states that so fast a quench leaves.", "photon_energy_ev": [5.1, 5.6, 6.1, 6.6, 7.1, 7.6, 8.1, 8.6, 9.1], "epsilon_2": [0.0, 0.006, 0.026, 0.072, 0.175, 0.327, 0.485, 0.784, 0.989]}, "notes_on_the_results": {"remarks": ["HSE06's highest filled and lowest empty levels at Γ, which may be a defect's, lie 5.59, 5.61, 5.76, 5.38 eV apart in the cells. It puts the six levels on each side of the gap 1.16 eV further apart, on average, than r²SCAN does.", "Tauc's line is fitted to the cells' mean r²SCAN spectrum of independent electrons, raised by that much, where α is 30,000 to 200,000 cm⁻¹. α first reaches 10,000 cm⁻¹ at 6.50 eV and 100,000 cm⁻¹ at 8.05 eV.", "The cells' own indices are 1.624, 1.595, 1.623, 1.619, and those cells' mean density is 2.830 g/cm³."]}, "run_times": ["melt and quench on the learned potential PET-MAD-S 1.6 (with VASP's single points, to correct its pressure), 6 runs (99 to 102 atoms): 2,876 to 3,684 s each on 4 vCPUs (Intel Xeon).", "r²SCAN+rVV10 relaxation in VASP, 6 runs (99 to 102 atoms): 179 to 384 s each on 16 vCPUs (AMD EPYC, Intel Xeon).", "r²SCAN response to a field in VASP, 4 runs (99 to 102 atoms): 426 to 1,468 s each on 16 vCPUs (AMD EPYC, Intel Xeon).", "r²SCAN+rVV10 force constants in VASP, 4 runs (99 to 102 atoms): 300 to 580 s each on 16 vCPUs (AMD EPYC, Intel Xeon).", "r²SCAN+rVV10 elastic constants in VASP, 6 runs (99 to 102 atoms): 505 to 778 s each on 16 vCPUs (AMD EPYC, Intel Xeon).", "HSE06 levels in VASP, 4 runs (99 to 102 atoms): 119 to 164 s each on 16 vCPUs (AMD EPYC, Intel Xeon).", "r²SCAN optical spectrum in VASP, 4 runs (99 to 102 atoms): 345 to 534 s each on 16 vCPUs (AMD EPYC, Intel Xeon)."]}